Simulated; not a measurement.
{"film": "amorphous InGaZnO₄ of low density (5.53 g/cm³)", "defect": "one added H", "method": "Plane-wave PAW DFT in VASP 6.6.1, with the potentials In_d, Ga_d_GW, Zn, O and H, at 450 eV, in a periodic amorphous cell of about 72 metal atoms, made self-consistent at the one k-point (¼, ¼, ¼). Each run begins with a rough one in PBEsol, which in a charged cell gives a BRMIX warning, as it starts from neutral atoms. Every run is a single point at a structure that r²SCAN relaxed in our DFT code, in a cell that a learned potential had quenched. A defect's structure is a minimum from a search about one site. It needn't be the lowest there, nor its charge the stable one. The cell has one defect for about 100 O, and a uniform background cancels any charge. Its O are matched to the perfect film's by the least movement, which also names any vacant site, and a distance from the defect is from the nearest of that site and its H. r²SCAN and LAK are meta-GGAs, and HSE06 is a screened hybrid. A shift is a core electron's binding energy, as XPS sees it, less its element's mean in the perfect cell. An initial-state shift has no hole, and is that of the depth of r²SCAN's 1s level, for the metals too. A shift with the hole comes from the cost in total energy of taking an electron from one atom's O 1s, In 3d, Ga 2p or Zn 2p shell and out of the cell, while the valence electrons relax, without spin, and the atoms and the other core electrons are held. That cost less the 1s level's depth is set against its mean over eight O, or two atoms of that metal, drawn at random from the perfect cell, and the difference is added to the initial-state shift. A defect's cell is aligned with the perfect one on the levels of the half of the atoms that lie furthest from the defect. The atoms described are any hydroxyl's O, the nearest metal to any H on metal and, where electrons are trapped, the nearby metal or pair of metals whose spheres gain most s electrons in r²SCAN. Beside an H, those must also match the metals that hold the electrons in our DFT code. If that leaves no O or no metal, the most changed one is added, which is that within 4 Å whose 1s level the defect moves most, up or down. In, Ga and Zn count as bonded to O within 2.65, 2.35 and 2.5 Å, and to H within 2.45, 2.2 and 2.25, and H to O within 1.3.", "film's_making": "The film is modelled by 8 cubic, periodic and stoichiometric cells of 168 atoms, with no surface and no hydrogen of their own. A learned potential cooled each from a melt, at 10 K/ps from 1,900 to 700 K, in a swollen box that it then released, which left it less dense, with wider voids. r²SCAN relaxed the cells to zero pressure, though a cube keeps a shear stress of about 1 GPa, and aged them: it put a vacancy (neutral, and +2) or a proton at each O, or a hydride beside each metal atom, relaxed, undid that and relaxed again, and kept any form that was over 0.04 eV lower with no O–O or metal–metal bond. A wider search can still find lower ones. A sputtered or ALD film isn't made so, and its structure may differ.", "known_errors": "An initial-state shift can have the wrong sign beside a defect: in our first 450 or so defects, r²SCAN's hole added 0.4 to 1.0 eV at a hydroxyl, and took 0.3 to 1.0 eV from a metal with trapped electrons, 0.2 ± 0.1 from a hydride's metal and 0.1 ± 0.2 from an O beside a vacancy. Beside a charged defect that was alone, with no free carriers, the shifts would be roughly 0.2 eV higher for each positive charge and lower for each negative one, which can be 100% of them, and that isn't added. The few drawn atoms leave the zero of the shifts with a hole unsure by about 0.04 eV, or 8% of a shift of 0.5 eV. In five defects' cells, a cutoff of 600 eV or four k-points moved r²SCAN's shifts by at most 0.01 eV, or 2% of their mean size. Between gases, such shifts were within about 5% of those of PySCF with all electrons, though each metal had only two or three gases. No larger cell was tried, and no second code has repeated a film.", "lab_check": "Against hydroxyls' measured O 1s shifts in eight crystalline hydroxides and oxyhydroxides, r²SCAN's were 14% (0.16 eV) off on average, mostly too small, which passes our bar of 25%. LAK's and HSE06's were 12% off. In amorphous InGaZnO₄, ZnGa₂O₄ and ZnAl₂O₄, seven separations of O 1s from a metal's line, less the same in that metal's own oxide, were 92% (0.23 eV) off in r²SCAN, which misses that bar, though the sources themselves scatter by 0.1 to 0.3 eV. The shifts of metal–metal bonds in GaSe and InSe had the right sign and were 33% too small, but are too few for a test. No shift at a vacancy or a hydride was checked.", "series": "XPS shifts: added H atoms in amorphous InGaZnO₄ of low density (5.53 g/cm³)", "cell": {"name": "cell 1, site 111", "atoms_with_no_defect": "In24 Ga24 Zn24 O96", "side_Å": 13.11, "film's_density_g/cm³": 5.53}, "charge": "+1", "hydrogen_is": "a hydroxyl", "atoms_within_4_Å_of_the_defect_or_described_below,_by_their_numbers_in_this_cell,_xyz_in_Å": "H 168: 0.00 0.00 0.00; O 111: 0.76 -0.27 -0.56; O 94: -1.43 1.08 0.69; Ga 35: 1.47 -1.91 0.00; O 140: 0.54 -2.02 1.60; In 12: 0.23 -0.09 -2.71; Ga 40: -0.39 2.58 1.04; O 115: 1.43 2.24 0.90; Zn 54: -2.19 1.53 -1.08; O 95: -1.82 -0.03 -2.26; Ga 29: 2.11 1.84 -0.79; O 123: 1.04 1.80 -2.27; Ga 24: -2.65 0.33 1.90; O 135: 0.69 -3.23 -1.02; O 128: 2.69 -0.31 2.23; O 126: 2.02 -1.44 -2.80; Ga 41: 1.63 -1.52 3.02; O 164: -3.57 -0.84 0.82; O 109: -0.65 3.72 -0.39; O 155: 3.27 -1.95 -0.02; O 105: 3.67 0.78 -0.82; Ga 39: -0.58 -3.46 1.93", "atoms": [{"line": "O 1s of atom 111", "is": "a hydroxyl's O", "neighbours_(and_how_many_O_each_metal_has)": "Ga at 1.87 Å (4 O), In at 2.22 Å (6 O); H at 0.980 Å", "from_the_defect_Å": 0.98, "in_the_perfect_film": "Ga at 1.81 Å (4 O), Ga at 1.90 Å (4 O), In at 2.14 Å (6 O)", "moved_from_there_Å": 0.2, "initial-state_shift_in_r²SCAN_eV": 0.84, "of_which_the_change_from_the_perfect_film_eV": 1.28, "shift_with_the_hole_eV": {"r²SCAN": 1.75, "LAK": 1.89, "HSE06": 1.78}}, {"line": "Ga 2p of atom 35", "is": "the most changed metal within 4 Å", "neighbours": "O at 1.80, 1.83, 1.86 and 1.87 Å; nearest metal Zn at 2.92 Å", "from_the_defect_Å": 2.41, "in_the_perfect_film": "O at 1.81, 1.83, 1.85 and 1.86 Å; nearest metal Zn at 2.85 Å", "moved_from_there_Å": 0.04, "initial-state_shift_in_r²SCAN_eV": 0.25, "of_which_the_change_from_the_perfect_film_eV": 0.39, "shift_with_the_hole_eV": {"r²SCAN": 0.29, "LAK": 0.33, "HSE06": 0.32}}], "other_atoms_within_4_Å": {"columns": "the atom (and its neighbours), its distance from the defect in Å, its initial-state shift in r²SCAN, and the change in that from the perfect film, in eV", "rows": ["O 94 (Ga2Zn) 1.92 0.55 0.37", "O 140 (Ga3) 2.64 0.90 0.14", "In 12 (6 O) 2.72 0.10 0.15", "Ga 40 (4 O) 2.81 -0.22 0.09", "O 115 (InGa2) 2.81 0.06 -0.01", "Zn 54 (4 O) 2.88 -0.12 0.15", "O 95 (In2Zn2) 2.90 -0.45 0.02", "Ga 29 (4 O) 2.90 0.11 0.17", "O 123 (InGaZn) 3.08 -0.17 0.32", "Ga 24 (4 O) 3.27 0.08 0.10", "O 135 (Ga2Zn) 3.46 0.37 0.07", "O 128 (In2Ga) 3.51 0.12 0.07", "O 126 (InGaZn2) 3.74 0.45 0.18", "Ga 41 (4 O) 3.75 0.30 0.04", "O 164 (InGaZn) 3.76 -0.35 0.03", "O 109 (Ga2Zn) 3.80 -0.34 0.05", "O 155 (InGaZn) 3.81 -0.14 0.17", "O 105 (InGaZn, was In2GaZn) 3.84 0.19 -0.14", "Ga 39 (4 O) 4.00 0.31 0.02"]}, "initial-state_shifts_in_r²SCAN_of_the_cell's_95_O_other_than_a_hydroxyl's": {"mean_change_from_the_perfect_film_of_the_12_within_4_Å_eV": 0.1, "greatest_eV": {"here": 1.16, "at_the_same_sites_in_the_perfect_film": 1.17}, "number_over_+0.8_eV": {"here": 3, "at_the_same_sites_in_the_perfect_film": 2}}, "rough_addition_to_the_shifts_beside_the_defect_if_it_were_alone,_with_no_background_or_free_carriers,_as_a_point_charge_in_the_film's_calculated_static_permittivity_eV": 0.23, "mean_seconds_for_one_hole_on_16_vCPUs,_with_the_last_two_starting_from_r²SCAN's_orbitals": {"the start in PBEsol": 312, "r²SCAN": 501, "LAK": 562, "HSE06": 3006}, "run_times": ["r²SCAN ground state, with core levels and field gradients, in VASP, 2 runs (168 to 169 atoms): 634 to 1,008 s each on 16 vCPUs (AMD EPYC).", "single points with a core hole in r²SCAN, then LAK, then HSE06, in VASP, 2 runs (169 atoms): 4,307 to 4,460 s each on 16 vCPUs (Intel Xeon).", "LAK ground state, with core levels and field gradients, in VASP (169 atoms): 1,397 s on 16 vCPUs (AMD EPYC).", "HSE06 ground state, with core levels and field gradients, in VASP (169 atoms): 3,573 s on 16 vCPUs (Intel Xeon)."]}